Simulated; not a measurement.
{"formula": "SmPS4", "space_group": "I4_1/acd", "property": "band gap under pressure", "method": {"name": "r²SCAN, from cells of slightly less and more volume with the shape and atoms relaxed, at 0 K", "program": "our DFT code", "known_error": "In our tests of r²SCAN on nine mostly stiff crystals without moments, the gap's dE/d ln V was on average 1.0 eV from the measured one and its dE/dP 7 meV per GPa, though a soft crystal's error per GPa can be many times that; none of those tests used our PAW files with 4f in the core."}, "notes": ["With 4f held in the core, the band edges are those of the other electrons, and the real crystal may have a 4f level between them.", "The remaining notes are on the crystal's structure and ground state.", "Sm is calculated as trivalent, with its 4f electrons held in the core, so their moment and levels are left out. Its PAW file is pslibrary's, regenerated with an added f projector that was set by agreement with VASP.", "Sm's empty 4f level may really lie below the conduction band, and narrow the gap.", "The gap in r²SCAN is usually too narrow, unless a real 4f level lies inside it."], "caution": "The crystal's structure or ground state is in some doubt; see the notes after the results.", "structure": {"origin_choice": 2, "cell": {"a": 10.862, "c": 19.283}, "sites": [["Sm", "8a", 0, 0.25, 0.375], ["Sm", "8b", 0, 0.25, 0.125], ["P", "16e", 0.0377, 0, 0.25], ["S", "32g", 0.0666, 0.0027, 0.8378], ["S", "32g", 0.0906, 0.1131, 0.0024]], "relaxed_in": "r²SCAN", "starting_structure": "a measured one from the Crystallography Open Database"}, "values": {"gap_slope_with_pressure_meV_per_GPa": 34.3, "gap_slope_with_log_volume_eV": -1.44, "least_direct_gap_slope_with_log_volume_eV": -1.56, "hydrostatic_bulk_modulus_GPa": 41.9}, "ground_state": {"method": "r²SCAN", "program": "our DFT code", "energy_above_hull_meV_per_atom": 0, "band_gap_eV": 2.62, "magnetic_order_without_4f_moments": "none"}, "notes_on_the_results": {"notes": ["With 2% less and more volume (steps of 0.02 in ln V), and the shape and atoms relaxed, the pressure changes by +0.88 and −0.80 GPa, which is a bulk modulus of 41.9 GPa. Each 1% of volume changes a by 0.39% and c by 0.22%.", "The r²SCAN gap changes by +29 meV when squeezed and by −28 meV when stretched, so dE/d ln V is −1.44 eV and dE/dP is 34.3 meV per GPa.", "The least direct gap changes by +32 meV when squeezed and by −30 meV when stretched, so its dE/d ln V is −1.56 eV and its dE/dP is 37.3 meV per GPa.", "The remaining notes are on the crystal's structure and ground state.", "The crystal's relaxation moved far from the starting structure.", "Learned potentials relaxed some other structures of this formula and put them higher, and DFT didn't calculate them, so one may still be lower."]}, "run_times": {"this_property": ["Our DFT code, r²SCAN relaxation in a fixed cell, 5 runs (48 atoms, 32 k-points): from 23 s (1 step) to 49 s (5 steps) on 16 vCPUs, summing to 3.1 min.", "Our DFT code, r²SCAN single point with band energies, 3 runs (48 atoms, 16 k-points, bands at 12 k-points): 15 to 16 s each on 16 vCPUs (AMD EPYC), summing to 47 s.", "Together these used 62 vCPU-minutes."]}}